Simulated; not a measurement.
{"formula": "YZnInTe3", "space_group": "Pnma", "property": "refractive index and optical absorption", "method": {"name": "r²SCAN+rVV10 by independent particles, moved to HSE06's gap, without excitons, local fields, phonons or spin–orbit coupling", "program": "dft", "known_error": "In our tests on 54 crystals with direct gaps over 1.2 eV, it missed the refractive index measured below the gap by 3% on average, while Abbe numbers were about a quarter too high, and absorption near the edge was often only half the measured."}, "notes": ["If p, d or f levels of Te form a band edge, spin–orbit coupling mixes them, which can brighten a weak or forbidden transition, though not one that parity forbids, and can shrink the spread between polarisations.", "The onsets share the error of HSE06's gap. In our tests on 150 semiconductors to which it gave 1 to 4 eV, HSE06 missed the measured gap by 0.3 eV on average, and was up to about 1 eV too narrow in ionic ones.", "Coordinates of k are in the reciprocal axes of the conventional cell.", "The remaining notes are on the crystal's structure and ground state.", "Without spin–orbit coupling, a narrow gap in r²SCAN+rVV10 of a compound of Sb, Te, Hg or Tl can be too wide as well as too narrow."], "caution": "Some of these results are doubtful; see the notes after them.", "structure": {"cell": {"a": 11.464, "b": 4.308, "c": 14.998}, "sites": [["Y", "4c", 0.0162, 0.25, 0.2458], ["Zn", "4c", 0.2376, 0.25, 0.7157], ["In", "4c", 0.2739, 0.25, 0.0056], ["Te", "4c", 0.0469, 0.25, 0.6156], ["Te", "4c", 0.264, 0.25, 0.3264], ["Te", "4c", 0.4202, 0.25, 0.6086]], "relaxed_in": "r²SCAN+rVV10", "starting_structure": "a calculated one from the Open Quantum Materials Database"}, "values": {"refractive_index_at_long_wavelengths": 3.17, "electronic_permittivity": 10.0, "refractive_index_at_589_nm": 3.82, "refractive_index_at_589_nm_by_polarisation": {"along a": 3.71, "along b": 3.94, "along c": 3.82}, "birefringence_at_long_wavelengths": 0.075, "birefringence_at_589_nm": 0.23, "abbe_number": null, "onset_of_direct_absorption_at_1_per_μm_eV": 1.88, "onset_above_band_gap_eV": 0.39, "onset_of_direct_absorption_at_10_per_μm_eV": 2.52, "direct_absorption_at_589_nm_per_μm": 3.8, "efficiency_of_an_ideal_solar_cell_0.5_μm_thick_by_direct_absorption_percent": 21.4}, "ground_state": {"method": "r²SCAN+rVV10", "program": "dft", "energy_above_hull_meV_per_atom": 36, "magnetic_order": "none"}, "notes_on_the_results": {"notes": ["Every transition is moved up by 0.29 eV, which makes the least direct gap 1.59 eV, as in HSE06. The band gap in HSE06 is 1.49 eV, and without phonons nothing is absorbed between the two.", "The transition across r²SCAN+rVV10's least direct gap, at a point near k = (0, 0, 0.33), is weak: its Kane energy 2|p|²/m is 0.13 eV, as a mean over polarisations (0.00 along a, 0.00 along b and 0.39 along c). The first transition at that point whose mean Kane energy is 1 eV or more lies 0.53 eV higher.", "Some polarisation reaches 1 per μm at 1.67 eV, and at 2.09 eV all of them do, a spread of 0.41 eV. By axis, it is first reached at 1.91 eV along a, 2.09 eV along b and 1.67 eV along c.", "Up to 9 eV, the mean ε₂, smoothed by 0.1 eV, has a peak of 21 at 3.7 eV.", "Light of 589 nm lies above the direct gap, so the index there is the real part of a complex one, which we haven't tested and which can change fast with the wavelength. The mean index rises by 0.6749 from 656 to 486 nm, for an Abbe number of 4.2, which doesn't count, since the crystal absorbs at or near those wavelengths.", "Sunlight (AM1.5G) offers 29.3 mA/cm² above the band gap of 1.49 eV, of which a film 500 nm thick on a mirror, with no reflection at its front, absorbs 19.7 by direct transitions. With only the radiative loss of a perfect absorber with that gap, a film's efficiency would be 21.4%.", "Spin–orbit coupling, which is left out, narrows the least direct gap by 0.10 eV, and may move the onsets by as much."]}, "run_times": {"this_property": ["HSE06 single point with band energies (24 atoms, 12 k-points, bands at 6 k-points): 45 s on 32 vCPUs (AMD EPYC).", "r²SCAN+rVV10 single point with independent-particle optics (24 atoms, 24 k-points, 317 bands, k·p interpolation between the k-points): 3.5 min on 4 vCPUs (AMD EPYC).", "r²SCAN+rVV10 single point with independent-particle optics (24 atoms, 24 k-points, 1 k-point for the optics, 59 empty bands): 85 s on 4 vCPUs (AMD EPYC).", "Together these used 44 vCPU-minutes."]}}